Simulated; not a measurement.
{"formula": "HfZn2", "space_group": "Fd-3m", "property": "a calculation that gave no result", "of": {"calculation": "magnetocrystalline anisotropy", "settings": {"functional": "r2SCAN", "self-consistent": false}}, "method": {"name": "magnetocrystalline anisotropy, for the crystal as relaxed in r²SCAN", "program": "dft"}, "notes": ["The remaining notes are on the crystal's structure and ground state.", "r²SCAN can give a metal moments that are too large, or that the real one lacks, and can choose the wrong order."], "structure": {"origin_choice": 2, "cell": {"a": 7.287}, "sites": [["Hf", "8a", 0.125, 0.125, 0.125], ["Zn", "16d", 0.5, 0.5, 0.5]], "relaxed_in": "r²SCAN", "starting_structure": "a measured one from the Crystallography Open Database"}, "ground_state": {"method": "r²SCAN", "program": "dft", "energy_above_hull_meV_per_atom": 0, "magnetic_order": "ferromagnetic"}, "notes_on_the_results": {"notes": ["No orbital moments are given, since the spins' response to spin–orbit coupling could not be solved. By its cubic symmetry the crystal has no anisotropy of second order."]}, "run_times": {"this_calculation": ["r²SCAN single point with force-theorem magnetic anisotropy, stopped by an error (6 atoms, 7×7×7 k-mesh, spin-polarised): 7 s on 16 vCPUs (AMD EPYC)."]}}